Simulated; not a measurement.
{"formula": "ErO(OH)", "space_group": "P2_1/m", "property": "Bader charges", "method": {"name": "r²SCAN, with Bader's analysis of the density", "program": "our DFT code", "known_error": "In our tests on ten compounds of lanthanides with 4f in the core, our DFT code's charge on the lanthanide was 0.03 to 0.08 e higher than VASP's, and no other element's differed by more."}, "notes": ["Sites are numbered by element in the order of the structure's list, and are given only where an element's atoms differ by 0.05 e or more.", "A Bader charge is not an oxidation state: in a salt it's usually smaller, and in an alloy it also counts how the atoms share the space.", "Our own script averages the atoms' charges, and gives any maximum of the density on a bond between two like atoms of a non-metal or metalloid to those atoms.", "The remaining notes are on the crystal's structure and ground state.", "Er is calculated as trivalent, with its 4f electrons held in the core, so their moment and levels are left out. Its PAW file is pslibrary's, regenerated with an added f projector that was set by agreement with VASP.", "The gap in r²SCAN is usually too narrow, but the 4f levels that are left out, above all Pr's and Tb's, can really lie inside a wide gap, and make the real one narrower still."], "structure": {"cell": {"a": 4.26, "b": 3.579, "c": 5.88, "beta": 109.17}, "sites": [["Er", "2e", 0.1671, 0.25, 0.3112], ["O", "2e", 0.7332, 0.25, 0.4478], ["O", "2e", 0.7504, 0.25, 0.9378], ["H", "2e", 0.5176, 0.25, 0.9195]], "relaxed_in": "r²SCAN", "starting_structure": "a calculated one from the Materials Project"}, "values": {"mean_charges_e": {"Er": 2.2, "O": -1.38, "H": 0.56}, "charges_of_unlike_sites_e": {"O1": -1.42, "O2": -1.33}, "mean_basin_volumes_Å3": {"Er": 12.6, "O": 13.7, "H": 2.4}}, "ground_state": {"method": "r²SCAN", "program": "our DFT code", "energy_above_hull_meV_per_atom": 0, "magnetic_order_without_4f_moments": "none"}, "run_times": {"this_property": ["Our DFT code, r²SCAN single point with Bader charges (8 atoms, 486 k-points): 14 s on 4 vCPUs (AMD EPYC)."]}}